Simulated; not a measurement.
{"formula": "WMoSe4", "space_group": "P-6m2", "property": "lattice thermal conductivity", "of": {"temperature_K": 600}, "method": {"name": "the phonons' Boltzmann equation with three-phonon, four-phonon and isotope scattering, and wave-like tunnelling between branches, on forces from r²SCAN+rVV10", "program": "The DFT code, phono3py 4.13 and FourPhonon 1.3, with our own scripts for the force constants", "known_error": "In our test of r²SCAN+rVV10 near 300 K on 14 crystals of layers or chains, and none of molecules, it was typically a factor of 1.4 from the measured value, and mostly too high."}, "notes": ["W and Mo are ordered here on sites with like surroundings, over which a real sample may mix them at random. The conductivity is the ordered model's. Scattering by disorder is left out, so the disordered alloy's may be several times lower, above all where it mixes unlike masses.", "The conductivity is a mean over directions, for the perfect lattice as it is at 0 K, whether or not that survives to this temperature.", "The force constants were fitted to the forces in 124 randomly displaced supercells, with Born charges found by perturbation theory with r²SCAN.", "Across weak bonds the value is the least sure: in three layered crystals, other random supercells moved it by 11 to 24%, and the ratio of the best direction to the worst by up to 37%.", "The strongest bonds set the cubic forces' share, which says little of a loosely held atom.", "The carriers' medians are weighted by the heat that each mode carries, and that of the free path needn't be the product of the other two. These medians follow whichever modes still carry the heat, so more scattering can raise them.", "The carriers' speed along a direction is only its part that way, and the figures that name no direction are of the mean.", "Branches are counted from the lowest at each wavevector.", "The phonons' mesh has 2,205 wavevectors, and a listed mode's share of the heat is that of all its equivalent wavevectors together. The modes nearest Γ also stand for the longer waves that the mesh misses, so their shares, and those of the lowest frequencies, depend on the mesh.", "The grains' walls are taken to scatter every phonon.", "Wavevectors q are in the reciprocal axes of the conventional cell.", "The values leave out spin–orbit coupling."], "caution": "The crystal's structure or ground state is in some doubt; see the notes after the results.", "values": {"conductivity_W_per_m_K": 17, "conductivity_by_axis_W_per_m_K": {"a": 24, "b": 24, "c": 0.68}, "isotopically_pure_conductivity_W_per_m_K": 17, "conductivity_in_100_nm_grains_W_per_m_K": 9.7, "lattice_thermal_diffusivity_mm2_per_s": 8.4, "isochoric_heat_capacity_MJ_per_m3_K": 1.96, "heat_carriers": {"median_free_path_nm": 62, "median_speed_km_per_s": 2.7, "median_lifetime_ps": 19, "percent_of_heat_capacity_that_carries_half_the_heat": 3.8}, "heat_carriers_along_the_best_direction": {"median_speed_km_per_s": 2.3, "median_lifetime_ps": 19, "percent_of_heat_capacity_that_carries_half_the_heat": 2.4}, "heat_carriers_along_the_worst_direction": {"median_speed_km_per_s": 1.4, "median_lifetime_ps": 51, "percent_of_heat_capacity_that_carries_half_the_heat": 0.08}, "frequency_below_which_heat_is_carried_cm-1": {"50%": 68, "90%": 118}, "percent_of_heat_by_frequency_cm-1": {"0 to 20": 4, "20 to 40": 18, "40 to 60": 20, "60 to 80": 18, "80 to 100": 18, "100 to 120": 13, "120 to 140": 5, "over 140": 4}, "percent_of_heat_by_branch": {"1": 17, "2": 17, "3": 17, "4": 15, "5": 19, "6": 14, "7 to 18": 3}, "modes_that_carry_the_most_heat": [{"branch": 4, "at": "q = (1/21, 0, 1/5)", "equivalent_wavevectors": 12, "frequency_cm-1": 28, "speed_km_per_s": 4.3, "lifetime_ps": 77, "percent_of_heat": 2.6}, {"branch": 3, "at": "q = (1/21, 0, 0)", "equivalent_wavevectors": 6, "frequency_cm-1": 27, "speed_km_per_s": 4.7, "lifetime_ps": 100, "percent_of_heat": 2.3}, {"branch": 5, "at": "q = (2/21, 1/21, 1/5)", "equivalent_wavevectors": 24, "frequency_cm-1": 66, "speed_km_per_s": 3.8, "lifetime_ps": 27, "percent_of_heat": 1.3}, {"branch": 5, "at": "q = (2/21, 1/21, 2/5)", "equivalent_wavevectors": 24, "frequency_cm-1": 66, "speed_km_per_s": 3.8, "lifetime_ps": 25, "percent_of_heat": 1.2}, {"branch": 2, "at": "q = (1/21, 0, 1/5)", "equivalent_wavevectors": 12, "frequency_cm-1": 19, "speed_km_per_s": 2.9, "lifetime_ps": 72, "percent_of_heat": 1.1}, {"branch": 6, "at": "q = (1/21, 1/21, 2/5)", "equivalent_wavevectors": 12, "frequency_cm-1": 52, "speed_km_per_s": 4.5, "lifetime_ps": 32, "percent_of_heat": 1.0}, {"branch": 2, "at": "q = (1/21, 0, 0)", "equivalent_wavevectors": 6, "frequency_cm-1": 17, "speed_km_per_s": 3.1, "lifetime_ps": 110, "percent_of_heat": 1.0}, {"branch": 5, "at": "q = (1/7, 1/21, 2/5)", "equivalent_wavevectors": 24, "frequency_cm-1": 85, "speed_km_per_s": 3.4, "lifetime_ps": 26, "percent_of_heat": 0.9}], "heat_capacity_weighted_anharmonic_linewidth_percent_of_frequency": 0.58, "cubic_forces_at_classical_thermal_displacements_percent_of_harmonic": 17, "four_phonon_percent_of_heat_carrying_phonons_scattering": 6, "tunnelling_percent_of_conductivity": 0}, "structure": {"cell": {"a": 3.305, "c": 13.125}, "sites": [["W", "1a", 0, 0, 0], ["Mo", "1d", "1/3", "2/3", 0.5], ["Se", "2h", "1/3", "2/3", 0.1267], ["Se", "2i", "2/3", "1/3", 0.3737]], "relaxed_in": "r²SCAN+rVV10", "starting_structure": "a calculated one from the Open Quantum Materials Database"}, "ground_state": {"method": "r²SCAN+rVV10", "program": "dft", "energy_above_hull_meV_per_atom": 3, "magnetic_order": "none"}, "notes_on_the_results": {"notes": ["The conductivity would be 9% higher without four-phonon scattering, and 17% lower in the relaxation-time approximation.", "Our own correction for the longest sound waves, which phono3py's mesh samples poorly, gives 4% of the conductivity.", "A separate calculation of its harmonic spectrum, by frozen waves, found no imaginary mode at its own wavevectors.", "The remaining notes are on the crystal's structure and ground state.", "The crystal's relaxation began in space group Amm2 with 6 atoms in the primitive cell, and ended within 0.03 Å of the higher symmetry of space group P-6m2.", "At its size, the gap in r²SCAN+rVV10 is typically 20 to 40% too narrow, by our tests, and can be under half the real one."]}, "run_times": {"this_property": ["Drawing of randomly displaced supercells: 1 s on 4 vCPUs (Intel Xeon).", "r²SCAN+rVV10 single point, 94 runs: from 6 s (24 atoms, 18 k-points) to 43 s (24 atoms, 20 k-points) on 16 vCPUs, summing to 20 min.", "r²SCAN+rVV10 single point, 34 runs: from 13 s (18 atoms, 18 k-points) to 38 s (24 atoms, 15 k-points) on 4 vCPUs, summing to 12 min.", "r²SCAN DFPT permittivity and Born charges with their ground state (6 atoms, 200 k-points, 200-point k-mesh for the density and further k-points of its own for the field's response): 37 s on 16 vCPUs (AMD EPYC).", "phono3py and FourPhonon, phonon Boltzmann transport with three-phonon scattering and randomly sampled four-phonon processes, after a fit of force constants to given forces (6 atoms, 2,205 three-phonon q-points): 4.2 min on 16 vCPUs (AMD EPYC).", "Together these used 7.4 vCPU-hours."]}}